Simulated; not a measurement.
{"title": "A matched pair for the selective deposition of Mo: MoCl₅, with butanal as the inhibitor, on TaN(100) and on SiO₂", "precursor": "MoCl₅ [molybdenum pentachloride]", "inhibitor": "butanal", "series": ["Selective deposition: MoCl₅ [molybdenum pentachloride], after butanal, on two surfaces. The first is each member in turn, and the second is amorphous SiO₂ with 4.1 OH per nm²", "Selective deposition: MoCl₅ [molybdenum pentachloride], after each inhibitor, on two surfaces. The first is bare cubic TaN(100), distorted, and the second is amorphous SiO₂ with 4.1 OH per nm²"], "method": "Plane-wave PAW DFT, on periodic slabs. Learned potentials quenched any glass and proposed the poses and paths, and r²SCAN+rVV10 refined the lowest, so it gives the structures, bond lengths and charges. The other functionals' energies are single points on those structures, with hybrids only where the slab has a gap. A lower pose or path may exist, and only a few sorts of first reaction were searched. On a layer those were up to three sorts at what is left of the surface, and one attack on the inhibitor.", "known_errors": "Such calculations failed our test of whether they predict a measured selectivity. A kinetic rule, which we fixed beforehand, turned their energies into a call of growth on one surface, on the other, or with no selectivity. It was right for 22 of 50 published cases (44%), where always saying “no selectivity” is right for 25. Of the 25 selective cases it got 6 and had 3 backwards, and it called 9 of the other 25 selective. Where all the functionals agreed it was right for 19 of 38. On 24 further cases it got 11, as does that same guess. This tests the slabs, the energies and that rule together, and says nothing of any one energy's accuracy. The simpler comparisons of rates that are given here weren't tested themselves, and neither they nor the methods' agreement should be read as a forecast of whether or where a film grows. Each surface is one small, ideal patch, which is taken to stay as it is. A rate is that of the most reactive site that was found, however scarce, so a face with few such sites can seem as reactive as one with many. Steps, grain boundaries, dirt, later reactions, the precursor's decomposition in the gas and the growth of nuclei are left out, so a ratio of first steps' rates isn't a film's selectivity. This method's transition states missed our check against measurements: r²SCAN+rVV10 put 18 of 19, mostly of small molecules on silicon and metals, lower against the gas than experiments do, and was off by 0.38 eV on average (76% of their mean size, or 3.7 decades in a rate at 250 °C), and rev-vdW-DF2 by 0.30 eV (59%). A second check judged r²SCAN+rVV10's mean errors by pass marks that we fixed beforehand. Its measurements are mostly of small molecules, and its desorptions mostly of weakly bound ones, near 200 K. The 55 free-energy barriers to desorption from metals were 22% off, mostly too high, which passes, but is no better than guessing one value for all (rev-vdW-DF2 was 30% off, mostly too low, and misses). Without Au and Ag r²SCAN+rVV10's error is 32%, which would miss. The 31 on bare oxides and graphite were 18% off, which passes (rev-vdW-DF2 was 29% off, and misses). The 20 prefactors of desorption were 1.5 decades off, mostly too high, which only just passes, but is no better than guessing one value for all. The 16 free-energy barriers to a first reaction on metals were 26% off, mostly too low, which misses (rev-vdW-DF2 was 26% off, mostly too low, and misses). The 14 free-energy barriers to a layer's decomposition on metals were 51% off, mostly too high, which misses, and is no better than guessing one value for all (rev-vdW-DF2 was 50% off, and misses). The worst was four times too high, in a perfect layer that left its fragments no free site, and 3 more layers gave no value. The 10 chances that a precursor reacts at a collision were 4.2 decades off, too high in 8, which misses, and is no better than guessing one value for all (rev-vdW-DF2 was 4.0 decades off, too high in 8, and misses). About half of those references are our estimates from the dose that saturates a face, whereas the calculation is for its best site. The 12 chances that H₂ or CH₄ reacts at a collision with a metal were 1.6 decades off, too high in 12, which passes (rev-vdW-DF2 was 1.0 decades off, too high in 10, and passes). The 43 full layers' densities were 27% off, which misses. On metals the outcome was right for 42 of 43 molecules that react on heating, and 18 of 27 that leave whole, which misses. Another 5 of its slowest cases hadn't ended. No rate was checked for a precursor of Mo, Ru or Hf, on a native oxide, or for any precursor on a layer. The TaN(100) slab isn't in its lowest form. The values here count from the slab as it was prepared, unless they say otherwise. We didn't test whether a state has taken a lower form. Our TaN(100) has only three planes, which may be too few. The SiO₂ slab isn't in its lowest form. The values here count from the slab as it was prepared, unless they say otherwise.", "definitions": "Energies are electronic ones, in eV, with no zero-point term. A binding energy, a top and a reaction energy count from the surface and the molecule apart, and are negative where they lie lower. A reaction's top is its highest saddle, or what stands in for one, and its products may lie higher still. Its barrier is that top above the whole molecule's bound state, as it's given. No barrier was searched between that state and the gas or a path's start, so the desorption barrier is taken as the binding's size. A reaction's values are those of the site where its path was followed, and its product may lie lower at another. A table of the fastest reaction's rates takes each method's own fastest at each temperature. But on a layer each reaction's way in from the gas was followed too, and gives the top where it's the harder step. A star marks what is bound to the surface, and ·H a molecule or ligand that has taken up a hydrogen.", "rates": {"about": "Rates are by transition-state theory, from each named method's energies on r²SCAN+rVV10's structures, with a value for each temperature. The spread is the range of the methods' logarithms. rev-vdW-DF2 and optB88-vdW are close kin, so their agreement shows little. Gases are ideal, with their translation, rigid rotation, symmetry number and spin. Calculated vibrations are r²SCAN+rVV10's harmonic ones, of the whole molecule and of the surface's light atoms that it engages. A small imaginary one counts as real, and any under 50 cm⁻¹ is raised to that. Vibrations from the clean face are r²SCAN+rVV10's harmonic ones for the same sort of state without the inhibitor, so they leave out any entropy that crowding takes. Estimated vibrations come from a rule of ours, which turns a gas's rigid motions into soft vibrations and is fitted to calculated ones, so their prefactors are only typical ones. On 919 calculated states, most of them outside that fit, it misses the free energy's thermal part by 12% on average (about 13-fold in a rate at 280 °C), and by far more with bulky ligands, so it's shifted to match a like calculated state where there is one. Every site is taken to cover 0.2 nm², to match the calculated one, to ignore its neighbours and to trap each molecule that strikes it while it's empty. Desorption follows from that by detailed balance. “At once” marks a constant over kT/h, about 10¹³ s⁻¹, where this theory fails and no spread is given. A reaction's rate is how fast an unreacted site is converted for good, if that were its only reaction. A product can fall back until its by-product leaves, or until a further step uses it up, which is assumed to take a second. Only the time that a site spends unreacted is counted, so a rate can exceed that step's. A reaction with no barrier, whose product lies below the bound molecule, is taken straight from the gas, with no wait as that molecule, so its rate is an upper limit. An H atom that splits off an arriving molecule on a metal is assumed not to return. The rate includes the wait for a molecule, so it can't exceed the collisions, and methods that all reach that limit may still differ on the barrier. Tunnelling, other conformers and a weakly bound molecule's free gliding are left out, so the spread isn't the whole error. These are single steps on an ideal face, and not rates of growth.", "celsius": [250, 400, 550], "pressures_Pa": {"precursor": 10, "inhibitor": 100}}, "surfaces": {"TaN(100)": {"is": "bare cubic TaN(100), distorted", "note": "Real cubic TaN has vacancies. This perfect, thin slab distorts, which lifts one top N in four and lowers the energy by about 0.17 eV for each top Ta. That pattern is this cell's, not a measured one, and an adsorbate can change it.", "work_function_eV": {"r²SCAN+rVV10": 3.34}}, "SiO₂": {"is": "amorphous SiO₂ with 4.1 OH per nm²", "note": "This is one patch of 1.5 nm² of one glass, whose sites differ from each other and from other patches'. It has strained small rings, and hollows about 5 Å deep.", "slab's_band_edges_from_the_vacuum_eV": {"r²SCAN+rVV10": {"highest_filled": -8.15, "lowest_empty": -1.93}, "HSE06-D3(BJ)": {"highest_filled": -9.09, "lowest_empty": -1.75}}}}, "precursor_on_the_clean_surfaces": {"TaN(100)": {"cell": "1.54 nm², 96 atoms before the gas, 3×3 k-points and 510 eV", "doubts": ["Some of these results are doubtful; see the notes after them."], "whole_molecule": {"held_by": "4 bonds between its Cl and the face's Ta and 1 bond between its Mo and the face's N", "shortest_distances_Å": {"its Cl to the face's Ta": 2.41, "its Mo to the face's N": 2.25}, "its_most_stretched_bond": "Mo–Cl, by 12%", "bader_charge_of_the_bound_molecule_e": -1.8, "binding_energy_eV": {"r²SCAN+rVV10": -8.25, "rev-vdW-DF2": -7.06, "optB88-vdW": -7.48, "spread": "1.19 eV (14%)"}, "vibrations": "calculated", "desorption": {"log10_prefactor_per_second_at_400_C": 19.1, "log10_rate_constant_per_second": {"r²SCAN+rVV10": [-59.0, -41.6, -30.5], "rev-vdW-DF2": [-47.5, -32.6, -23.2], "optB88-vdW": [-51.6, -35.8, -25.8], "spread": [11.5, 9.0, 7.3]}}}, "fastest_reaction_by_r²SCAN+rVV10_at_400_C": {"equation": "MoCl₅ → MoCl₄* + Cl*", "doubts": ["Some of these results are doubtful; see the notes after them."], "sort": "scission of its Mo–Cl bond", "lengths_at_its_top_Å": {"Mo–Cl, parting": 3.07}, "bader_charge_of_the_gas's_atoms_at_its_end_e": -2.02, "reaction_energy_eV": {"r²SCAN+rVV10": -8.53, "rev-vdW-DF2": -7.67, "optB88-vdW": -7.77, "spread": "0.86 eV (10%)"}, "vibrations": "calculated and estimated", "log10_prefactor_per_second_at_400_C": 12.7, "notes_on_the_results": {"doubts": ["A constrained structure stands in for its transition state, so its rate is rough. By r²SCAN+rVV10 at 400 °C its product mostly falls back, so its rate rests on the assumed further step, and would be higher if that is quicker."]}}, "notes_on_the_results": {"doubts": ["The face has rearranged under the bound molecule, in that 1 of its Ta–N bonds parted. The binding includes that, and no barrier to it was searched for."]}}, "SiO₂": {"cell": "1.45 nm², 101 atoms before the gas, 1×1 k-points and 540 eV", "whole_molecule": {"held_by": "1 bond between its Mo and the face's O and 1 hydrogen bond between its Cl and the face's H", "shortest_distances_Å": {"its Mo to the face's O": 2.28, "its Cl to the face's H": 2.11}, "bader_charge_of_the_bound_molecule_e": -0.04, "binding_energy_eV": {"r²SCAN+rVV10": -1.08, "rev-vdW-DF2": -0.9, "optB88-vdW": -1.18, "HSE06-D3(BJ)": -1.15, "spread": "0.28 eV (26%)"}, "vibrations": "calculated", "desorption": {"log10_prefactor_per_second_at_400_C": 17.6, "log10_rate_constant_per_second": {"r²SCAN+rVV10": [8.3, 10.4, 11.7], "rev-vdW-DF2": [10.0, 11.7, 12.8], "optB88-vdW": [7.4, 9.7, 11.1], "HSE06-D3(BJ)": [7.6, 9.9, 11.3], "spread": [2.6, 2.0, 1.7]}}}, "fastest_reaction_by_r²SCAN+rVV10_at_400_C": {"equation": "O–H* + MoCl₅ → O–MoCl₄* + HCl", "doubts": ["Some of these results are doubtful; see the notes after them."], "sort": "exchange of its Cl with the face's O–H", "lengths_at_its_top_Å": {"O–H, parting": 1.83, "H–Cl, forming": 1.31, "Mo–O, forming": 1.96}, "reaction_energy_with_the_by_product_in_the_gas_eV": {"r²SCAN+rVV10": -0.2, "rev-vdW-DF2": -0.15, "optB88-vdW": -0.4, "HSE06-D3(BJ)": -0.35, "spread": "0.25 eV (125%)"}, "the_same_with_the_product_settled_to_a_lower_form_which_the_rates_do_not_use_eV": {"r²SCAN+rVV10": -0.67, "rev-vdW-DF2": -0.5, "optB88-vdW": -0.65, "HSE06-D3(BJ)": -0.72, "spread": "0.22 eV (33%)"}, "desorption_barrier_of_the_by_product_eV": {"r²SCAN+rVV10": 0.34, "rev-vdW-DF2": 0.31, "optB88-vdW": 0.4, "HSE06-D3(BJ)": 0.37, "spread": "0.09 eV (26%)"}, "vibrations": "calculated", "log10_prefactor_per_second_at_400_C": 13.3, "notes_on_the_results": {"doubts": ["Another proposed path, which might be lower, came to nothing in DFT."]}}, "other_reactions": [{"equation": "MoCl₅ → MoCl₄* + Cl*", "no_result": "DFT followed it, but its top, its product or its rate was unsound, so its values are left out. As calculated it wasn't clearly faster than those that are given, though it might be."}]}}, "inhibitor_on_the_clean_surfaces": {"TaN(100)": {"cell": "1.54 nm², 96 atoms before the gas, 3×3 k-points and 540 eV", "doubts": ["Some of these results are doubtful; see the notes after them."], "whole_molecule": {"held_by": "1 bond between its O and the face's Ta and 1 bond between its C and the face's Ta", "shortest_distances_Å": {"its O to the face's Ta": 1.91, "its C to the face's Ta": 2.27}, "its_most_stretched_bond": "C–O, by 21%", "bader_charge_of_the_bound_molecule_e": -1.06, "binding_energy_eV": {"r²SCAN+rVV10": -2.88, "rev-vdW-DF2": -2.28, "optB88-vdW": -2.6, "spread": "0.60 eV (21%)"}, "vibrations": "calculated", "desorption": {"log10_prefactor_per_second_at_400_C": 19.1, "log10_rate_constant_per_second": {"r²SCAN+rVV10": [-7.7, -1.7, 2.1], "rev-vdW-DF2": [-2.0, 2.8, 5.7], "optB88-vdW": [-5.1, 0.4, 3.8], "spread": [5.7, 4.5, 3.6]}}}, "fastest_reaction_by_r²SCAN+rVV10_at_400_C": {"equation": "butanal → C₄H₇O* + H*, by C–H scission, on the face's metal atoms", "doubts": ["Some of these results are doubtful; see the notes after them."], "sort": "scission of one of its C–H bonds on the face's metal atoms", "lengths_at_its_top_Å": {"C–H, parting": 1.73}, "bader_charge_of_the_gas's_atoms_at_its_end_e": -1.14, "vibrations": "calculated and estimated", "log10_prefactor_per_second_at_400_C": 14.4, "notes_on_the_results": {"doubts": ["By r²SCAN+rVV10 at 400 °C its H could return within a second, so its rate holds only if that H is carried off.", "Another proposed path, which might be lower, came to nothing in DFT."]}}, "other_reactions": [{"equation": "butanal → C₄H₇O* + H*, by C–H scission, with the H going to the face's N", "no_result": "DFT followed it, but its top, its product or its rate was unsound, so its values are left out. As calculated it wasn't clearly faster than those that are given, though it might be."}], "notes_on_the_results": {"doubts": ["The bound molecule has a bond far longer than in the gas (C–O, by 21%), so it's only loosely called whole.", "The single point of the bound molecule, whose energy is the one used, lies 0.05 eV below the run that made its structure, so the two are probably in different electronic states."]}}, "SiO₂": {"cell": "1.45 nm², 101 atoms before the gas, 1×1 k-points and 540 eV", "whole_molecule": {"held_by": "2 hydrogen bonds between its O and the face's H", "shortest_distances_Å": {"its O to the face's H": 1.8}, "bader_charge_of_the_bound_molecule_e": 0.05, "binding_energy_eV": {"r²SCAN+rVV10": -1.19, "rev-vdW-DF2": -1.14, "optB88-vdW": -1.36, "HSE06-D3(BJ)": -1.23, "ωB97M-V": -1.19, "spread": "0.22 eV (18%)"}, "vibrations": "calculated", "desorption": {"log10_prefactor_per_second_at_400_C": 17.8, "log10_rate_constant_per_second": {"r²SCAN+rVV10": [7.6, 9.9, 11.3], "rev-vdW-DF2": [8.1, 10.2, 11.6], "optB88-vdW": [5.9, 8.6, 10.2], "HSE06-D3(BJ)": [7.2, 9.5, 11.0], "ωB97M-V": [7.6, 9.9, 11.3], "spread": [1.6, 1.4]}}}, "fastest_reaction_by_r²SCAN+rVV10_at_400_C": {"equation": "butanal → C₄H₈O*, with new covalent bonds", "sort": "a reaction in which the face's O–Si bond parts", "lengths_at_its_top_Å": {"O–Si, parting": 1.91, "C–O, forming": 1.87, "O–Si, forming": 1.84}, "bader_charge_of_the_gas's_atoms_at_its_end_e": -0.22, "vibrations": "calculated and estimated", "log10_prefactor_per_second_at_400_C": 12.0}, "other_reactions": [{"equation": "O–H* + butanal → O–(butanal·H)*", "notes_on_the_results": {"doubts": ["At 400 °C its product mostly falls back."]}}]}}, "inhibitor_layers": {"TaN(100)": {"form": "a layer of whole butanal molecules (butanal → butanal*)", "doubts": ["Some of these results are doubtful; see the notes after them."], "molecules_in_the_cell": 6, "molecules_per_nm2": 3.9, "height_Å": 4.5, "bonds_to_the_face": {"C–Ta": {"for_each_molecule": 1.0, "mean_Å": 2.27}, "O–Ta": {"for_each_molecule": 1.0, "mean_Å": 1.92}}, "share_of_the_face_hidden_from_above": 0.96, "widest_opening_from_above_Å": 0.8, "widest_opening_with_one_missing_Å": 2.7, "energy_of_adding_the_first_eV": {"r²SCAN+rVV10": -2.69, "rev-vdW-DF2": -2.3, "optB88-vdW": -2.45, "spread": "0.39 eV (14%)"}, "notes_on_the_results": {"doubts": ["The program warned of the clean slab (uncompensated moments).", "The single point of the layer with a hole lies 0.05 eV below its relaxation's last energy, so the two are in unlike electronic states."]}}, "SiO₂": {"no_layer": "No layer was built, since by r²SCAN+rVV10 the whole molecule leaves within a second even at 100 °C, and no reaction that was found would leave a lasting product within an hour at 1 kPa and up to 400 °C."}}, "precursor_on_a_full_layer": {"TaN(100)": {"note": "These take the layer as given, though r²SCAN+rVV10 doesn't show it to stay at 400 or 550 °C.", "cell": "1.54 nm², with 174 atoms in the slab and its layer, 3×3 k-points and a cutoff of 540 eV", "doubts": ["Some of these results are doubtful; see the notes after them."], "not_searched": ["No attack on the inhibitor was searched, since none of the usual sorts suits it and this precursor."], "whole_molecule": {"held_by": "the charge that it has traded with the surface, with no bond or hydrogen bond, going by distances", "shortest_distances_Å": {"its Cl to an inhibitor's H": 2.68}, "height_of_its_Mo_above_the_undisturbed_layer's_highest_heavy_atom_Å": 1.2, "bader_charge_of_the_bound_molecule_e": -0.72, "binding_energy_eV": {"r²SCAN+rVV10": -1.55, "rev-vdW-DF2": -1.16, "optB88-vdW": -1.43, "spread": "0.39 eV (25%)"}, "vibrations": "estimated", "desorption": {"log10_prefactor_per_second_at_400_C": 16.8, "log10_rate_constant_per_second": {"r²SCAN+rVV10": [3.3, 6.3, 8.2], "rev-vdW-DF2": [7.0, 9.2, 10.6], "optB88-vdW": [4.5, 7.3, 9.0], "spread": [3.7, 2.9, 2.4]}}}, "notes_on_the_results": {"doubts": ["The bound precursor is partly or wholly an ion, with no bond to the face or the layer. Such ions repel, so this binding holds only for about one to a cell, and doesn't show that they would fill the sites. No hybrid checked that transfer of charge, which semilocal functionals tend to overstate."]}}}, "precursor_on_a_layer_with_one_molecule_missing": {"TaN(100)": {"note": "These take the layer as given, though r²SCAN+rVV10 doesn't show it to stay at 400 or 550 °C.", "cell": "1.54 nm², with 161 atoms in the slab and its layer, 3×3 k-points and a cutoff of 540 eV", "doubts": ["Some of these results are doubtful; see the notes after them."], "not_searched": ["No further reaction was searched, since in the learned potential the precursor reacts freely with the face itself."], "whole_molecule": {"held_by": "bonding of its Cl to the face's Ta and bonding of its Mo to an inhibitor's O", "shortest_distances_Å": {"its Mo to an inhibitor's O": 2.17, "its Cl to the face's Ta": 2.51}, "height_of_its_Mo_above_the_undisturbed_layer's_highest_heavy_atom_Å": -0.4, "bader_charge_of_the_bound_molecule_e": -1.24, "binding_energy_eV": {"r²SCAN+rVV10": -4.17, "rev-vdW-DF2": -3.1, "optB88-vdW": -3.68, "spread": "1.07 eV (26%)"}, "vibrations": "estimated", "desorption": {"log10_prefactor_per_second_at_400_C": 19.6, "log10_rate_constant_per_second": {"r²SCAN+rVV10": [-19.2, -10.5, -5.0], "rev-vdW-DF2": [-8.8, -2.5, 1.5], "optB88-vdW": [-14.5, -6.8, -2.0], "spread": [10.4, 8.0, 6.5]}}}, "fastest_reaction_by_r²SCAN+rVV10_at_400_C": {"equation": "MoCl₅ → MoCl₄* + Cl*", "doubts": ["Some of these results are doubtful; see the notes after them."], "sort": "scission of its Mo–Cl bond", "reaction_energy_eV": {"r²SCAN+rVV10": -4.41, "rev-vdW-DF2": -3.81, "optB88-vdW": -4.16, "spread": "0.60 eV (14%)"}, "vibrations": "from the clean face and estimated", "notes_on_the_results": {"doubts": ["No barrier was found on the path to its product, so its rate is an upper limit.", "That nothing hinders its way from the gas is the learned potential's finding alone.", "Other bonds changed too, or an inhibitor was pushed up, and the energies include that."]}}, "other_reactions": [{"equation": "MoCl₅ → its products* (Mo–Cl parted)", "doubts": ["Some of these results are doubtful; see the notes after them."], "r²SCAN+rVV10": {"reaction_energy_eV": -3.62}, "notes_on_the_results": {"doubts": ["No barrier was found.", "At 400 °C its product mostly falls back.", "That nothing hinders its way from the gas is the learned potential's finding alone.", "Other bonds changed too, or an inhibitor was pushed up, and the energies include that."]}}], "notes_on_the_results": {"doubts": ["Other bonds changed too, or an inhibitor was pushed up, and the energies include that."]}}}, "comparison": {"about": "These are calculated steps on ideal slabs, and no forecast of whether or where a film grows, even where the methods agree. A rule that we built on such steps called 22 of 50 published cases of selective deposition rightly (44%), where always saying “no selectivity” gets 25. What follows comes from the same states as the rates above. The precursor's uptake is how often an empty site gains it for at least a second. Where the bound molecule stays that long, every collision is assumed to count, less any that a calculated saddle before that state turns back. Otherwise it's the collisions times the chance of its likeliest reaction that leaves its central atom there. It has a range where a product can fall back or carry that atom off, or where the whole molecule, if it ignored its neighbours, would fill most sites but leaves within a second, as the further step that uses that state up takes a second or no time. Where r²SCAN+rVV10 has a by-product leave within that second, its calculated exit is the further step, and gives no range. By our own criterion the inhibitor stays where a lone molecule takes the layer's form within 100 s at 100 Pa, and then can't return to the gas within a second. A form that loses an H to a metal, or an acidic one to a bare metallic nitride's N or a metal's adsorbed O (whose hop to the metal is assumed), stays instead unless it's over 0.2 eV uphill in free energy, with that H adsorbed or gone as H₂ at 0.1 Pa, and always where we lack the H's energy. The layer is then taken to be complete, unless heat removes one of its molecules, or takes one over the top of a scission on a metal (other than a β hydrogen's), within a second, which may only thin it, and the precursor then has no rate. Nor has it where a form that wouldn't last crosses such a top, or loses one of two fragments other than H, sooner than it returns to the gas. Otherwise, where no form stays the surface is taken to be clean, though a few molecules may still break there, and where only another form does, whose layer wasn't calculated, the precursor has no rate. A layer is full by our own cut-off on what a further molecule gains, and a missing molecule's site is as it was before the inhibitor came. Further bonds, cross-links and reactions of a molecule's leftover ligands are left out, and only a few sorts of loss were searched. A form that has given off a by-product is assumed not to return, though on a hydroxylated oxide it might, by taking a neighbouring OH's proton.", "the_inhibitor's_fate": {"TaN(100)": {"r²SCAN+rVV10": ["stays", "is thinned by heat", "stays in another form"], "rev-vdW-DF2": ["is thinned by heat", "stays in another form", "stays in another form"], "optB88-vdW": ["stays", "stays in another form", "stays in another form"]}, "SiO₂": {"r²SCAN+rVV10": ["reacts too slowly to stay", "reacts too slowly to stay", "reacts too slowly to stay"], "rev-vdW-DF2": ["reacts too slowly to stay", "reacts too slowly to stay", "doesn't stay"], "optB88-vdW": ["reacts too slowly to stay", "reacts too slowly to stay", "doesn't stay"], "HSE06-D3(BJ)": ["reacts too slowly to stay", "reacts too slowly to stay", "reacts too slowly to stay"], "ωB97M-V": ["reacts too slowly to stay", "reacts too slowly to stay", "reacts too slowly to stay"]}}, "log10_of_the_precursor's_uptake_on_TaN(100)_over_that_on_SiO₂": {"without the inhibitor": {"r²SCAN+rVV10": [1.0, 1.8], "rev-vdW-DF2": [2.0, 2.5, 2.8], "optB88-vdW": [0.0, 0.4, 1.0]}}, "at_400_C": {"the inhibitor": "By r²SCAN+rVV10, on TaN(100) the inhibitor is thinned by heat, and on SiO₂ it reacts too slowly to stay. On TaN(100) the full layer's last molecule desorbs in about 10^-4 s. By rev-vdW-DF2 and optB88-vdW, on TaN(100) it stays in another form.", "without the inhibitor": "By r²SCAN+rVV10, on TaN(100) the precursor binds by 8.3 eV and stays, and is assumed to be taken up at every collision, which is an upper limit, as any barrier on its way in is left out. On TaN(100) the face has to rearrange to reach its bound state. On SiO₂ the precursor is taken up by reacting (O–H* + MoCl₅ → O–MoCl₄* + HCl), at about 10^2 s⁻¹. On SiO₂ that reaction may have an easier way than the one that is given, so the rate may be too low. Its calculated uptake is at least tenfold faster on TaN(100) by r²SCAN+rVV10 and rev-vdW-DF2, but within tenfold on the two by optB88-vdW. It's over 1 s⁻¹ on both by all 3 methods."}}}